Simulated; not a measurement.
{"formula": "BiSCl", "space_group": "Pnma", "property": "the gap and the moments in a hybrid functional", "method": {"name": "a hybrid functional, starting from the crystal as relaxed in r²SCAN+rVV10", "program": "dft", "settings": {"hybrid": "r2SCAN0"}, "run_in": "r²SCAN0", "as_run": ["The DFT code calculated the crystal as relaxed in r²SCAN+rVV10, with no atom moved, in r²SCAN0, which has 25% exact exchange at every range, with the rest of exchange and correlation from r²SCAN."], "in_general": "Bands and any moments are made self-consistent in the hybrid from the ground state's magnetic order, with atoms held and without spin–orbit coupling. The less a crystal screens, the more exact exchange it needs. In our tests against 125 nonmagnetic solids' measured gaps, HSE06 was mostly nearer where PBE0 gave under 5 eV, which averaged 0.5 too wide. PBE0 was nearer above. Beyond 6.5 eV both fell short. The DFT code gives the levels and the moments, and our own scripts find the band edges among them.", "caveats": ["Spin–orbit coupling, which is left out, may narrow this gap. In our tests on 266 insulators with bismuth, pooled over methods from PBE and r²SCAN to hybrids and G₀W₀, it took 0.45 eV off the gap in the median, and up to 1.7."]}, "notes": ["The DFT code calculated the crystal as relaxed in r²SCAN+rVV10, with no atom moved, in r²SCAN0, which has 25% exact exchange at every range, with the rest of exchange and correlation from r²SCAN."], "values": {"band_gap_by_r²SCAN0_in_eV": 3.43}, "structure": {"cell": {"a": 7.815, "b": 3.99, "c": 9.898}, "sites": [["Bi", "4c", 0.1394, 0.25, 0.1342], ["S", "4c", 0.3225, 0.25, 0.451], ["Cl", "4c", 0.0175, 0.25, 0.6909]], "relaxed_in": "r²SCAN+rVV10", "starting_structure": "a measured one from the Crystallography Open Database"}, "notes_on_the_results": {"notes": ["Band gap (r²SCAN0): 3.43 eV, indirect, from a point near k = (0, 0.19, 0) to Γ. The least direct gap is 3.53 eV, at Γ. Spin–orbit coupling, which is left out, may narrow this gap. In our tests on 266 insulators with bismuth, pooled over methods from PBE and r²SCAN to hybrids and G₀W₀, it took 0.45 eV off the gap in the median, and up to 1.7. r²SCAN+rVV10's own gap is 2.13 eV, and its least direct gap is 2.22 eV. Here k is in the reciprocal axes of the conventional cell."]}, "run_times": {"this_calculation": ["r²SCAN0 single point with band energies (12 atoms, 32 k-points, bands at 2 k-points): 18 s on 16 vCPUs (AMD EPYC)."]}}